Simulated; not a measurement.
{"formula": "HfFeSb", "space_group": "F-43m", "property": "optical response and colour of a metal", "method": {"name": "r²SCAN", "program": "dft", "known_error": "In our tests on 21 metals, its reflectance near 633 nm missed the measured one by 4 percentage points in the median, but by 19 to 28 in copper, TiN and AuAl₂, and in an earlier test by 38 in VN."}, "notes": ["The spectrum is that of independent particles, without local fields or spin–orbit coupling. The free electrons' damping isn't calculated, but taken as 0.1 eV. The transitions between bands are smeared by 0.1 eV, and their lifetimes, which would smooth peaks and dips, are left out.", "A reflectance is a flat surface's at normal incidence, and the colour is that of its mirror reflection in daylight. They and ε are means over polarisations. The film is free-standing and has that mean ε, and the sunlight is AM1.5G. The sphere is far smaller than the wavelength, and a value for a range is a mean over photon energy.", "These are the figures of the magnetic order that is given, and can change much with that order. The plasma energy and colour can be far off if the moments are false.", "The lowest plasmon is taken as the first energy at which ε₁ rises through zero with an ε₂ under 2, or under 5 if that zero is sharp. The strongest peak of energy loss can lie far higher. Over 8 eV ε₁ often grazes zero, so the plasmon can be many eV wide, and another zero could have counted. Its energy hasn't been tested against measurement.", "The remaining notes are on the crystal's structure and ground state.", "r²SCAN puts the magnetic metals Cr, Fe and Co too low in energy beside many of their compounds, so one that has been made can seem unstable, most of all where that element is among its competing phases.", "r²SCAN can give a metal moments that are too large, or that the real one lacks, and can choose the wrong order."], "caution": "The crystal's structure or ground state is in some doubt; see the notes after the results.", "values": {"unscreened_plasma_energy_of_free_electrons_eV": 3.11, "lowest_plasmon_eV": 17.96, "interband_onset_eV": null, "reflectance_percent": {"450 nm": 44, "550 nm": 41, "633 nm": 43, "650 nm": 43}, "permittivity_at_633_nm": {"ε1": 17, "ε2": 13}, "interband_ε2": {"0.5 eV": 18, "0.75 eV": 5.1, "1 eV": 5.2, "1.25 eV": 6.5, "1.5 eV": 3.4, "2 eV": 13, "3 eV": 16, "5 eV": 13}, "colour_CIELAB": {"L*": 71, "a*": 2, "b*": -2, "C*": 3}, "sunlight_absorbed_by_an_opaque_piece_percent": 59, "daylight_through_a_10_nm_film_percent": 31, "absorption_of_a_small_sphere_in_water_um2_per_um3": {"400 to 700 nm": 7.1, "700 to 1350 nm": 4.0}, "mean_interband_ε2_from_800_to_2500_nm": 6.4}, "structure": {"cell": {"a": 6.123}, "sites": [["Hf", "4a", 0, 0, 0], ["Fe", "4c", 0.25, 0.25, 0.25], ["Sb", "4b", 0.5, 0.5, 0.5]], "relaxed_in": "r²SCAN", "starting_structure": "a calculated one from the Open Quantum Materials Database"}, "ground_state": {"method": "r²SCAN", "program": "dft", "energy_above_hull_meV_per_atom": 82, "magnetic_order": "ferromagnetic"}, "notes_on_the_results": {"notes": ["The mean ε₁ first rises through zero at 0.86 eV, but with an ε₂ of 6.3 that is too damped to count as a plasmon. The lowest zero that is sharp, or has little loss, is the plasmon at 17.96 eV.", "Up to 8 eV, the mean ε₂ of the transitions between bands has local peaks of 6.4 at 1.2 eV and 21 at 3.8 eV. It is already over 1 at 0.3 eV, the lowest energy that is looked at, so no onset is given. A clear window, in which it stays under 1 just above the plasmon, is looked for only where the plasmon lies under 5 eV.", "Between 0.5 and 5 eV, a small sphere of it in water absorbs with its most prominent peak at 0.81 eV, where its cross-section for each volume is 13 μm² per μm³ and ε is −2.6 + 6.5i. By 5 eV that cross-section has risen further, to 39. The sphere's plasmon needs ε₁ near −3.5 and a small ε₂.", "The remaining notes are on the crystal's structure and ground state.", "Learned potentials relaxed some other structures of this formula and put them higher, and DFT didn't calculate them, so one may still be lower."]}, "run_times": {"this_property": ["r²SCAN single point with independent-particle optics (3 atoms, 16×16×16 k-mesh, 57 bands, k·p interpolation between the k-points, spin-polarised): 91 s on 4 vCPUs (Intel Xeon)."]}}